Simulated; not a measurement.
{"formula": "CaLaPd2", "space_group": "P4/mmm", "property": "relaxed structure and formation energy", "method": {"name": "r²SCAN", "program": "dft", "known_error": "On alloys and other crystals with few anions or none in our tests, it missed measured formation enthalpies by 0.05 eV per atom and volumes by 1.5% on average. Its competing phases and elements may have used any of our builds. Put on one zero, their energies agreed within 0.13 meV per atom in nine of ten, but about one magnetic run in fifty ended in another state."}, "notes": ["A learned potential took the relaxation's first steps, and DFT finished it. No distortion of lower symmetry was looked for, except any that an order of spins or orbitals brings, so the crystal may be unstable against one.", "The hull is built from a list of measured and predicted phases of these elements, in the same method. Most of those were relaxed by a learned potential and then loosely by DFT, which in a few left the potential's cell as it was.", "In our tests the cohesive energies of 22 transition metals missed by 0.4 eV per atom on average, and a compound carries its elements' errors in proportion.", "The states at the Fermi level are averaged over about 0.1 eV.", "The formation energy is relative to fcc Ca, double hcp La and fcc Pd (ferromagnetic in r²SCAN, unlike the real metal; the moments lower that metal by about 10 meV per Pd atom)."], "structure": {"cell": {"a": 3.607, "c": 7.152}, "sites": [["Ca", "1a", 0, 0, 0], ["La", "1b", 0, 0, 0.5], ["Pd", "2h", 0.5, 0.5, 0.254]], "relaxed_in": "r²SCAN", "before_relaxation": {"source": "a calculated one from the Alexandria database", "space_group": "P4/mmm", "cell": {"a": 3.622, "c": 7.191}, "sites": [["Ca", "1a", 0, 0, 0], ["La", "1b", 0, 0, 0.5], ["Pd", "2h", 0.5, 0.5, 0.2549]]}}, "values": {"formation_energy_eV_per_atom": -0.74, "energy_above_hull_meV_per_atom": 47, "cohesive_energy_eV_per_atom": 4.29, "band_gap_eV": 0.0, "states_at_fermi_level_per_eV_per_atom": 0.43, "unenhanced_sommerfeld_coefficient_mJ_per_K2_per_mol_of_atoms": 1.02, "density_g_per_cm3": 6.99, "volume_Å3_per_atom": 23.26, "magnetic_order": "none", "dimensions_of_bonding": 3, "is_polar": false, "nearest_neighbours_Å": {"La–Pd": 3.1, "Ca–Pd": 3.13}, "neighbours": {"Ca": "8 Pd at 3.13 Å, 2 La at 3.58 Å and 4 Ca at 3.61 Å", "La": "8 Pd at 3.10 Å, 2 Ca at 3.58 Å and 4 La at 3.61 Å", "Pd": "4 La at 3.10 Å, 4 Ca at 3.13 Å and 6 Pd (1 at 3.52, 4 at 3.61 and 1 at 3.63 Å)"}, "lowest_mixture_of_other_formulas": [{"formula": "Ca3Pd2", "space_group": "R-3", "share_of_atoms": 0.417, "formation_energy_eV_per_atom": -0.621, "structure_is_from": "the Materials Project"}, {"formula": "La3Pd5", "space_group": "Fdd2", "share_of_atoms": 0.333, "formation_energy_eV_per_atom": -0.879, "structure_is_by_analogy": true}, {"formula": "LaPd", "space_group": "Cmcm", "share_of_atoms": 0.25, "formation_energy_eV_per_atom": -0.844, "structure_is_from": "the Materials Project"}], "energy_above_that_mixture_meV_per_atom": 23}, "notes_on_the_results": {"notes": ["The crystal lies 47 meV per atom above another structure of this formula, one from Alexandria in space group Amm2. That structure has a formation energy of −0.787 eV per atom and 24.5 Å³ per atom, and is listed with 4 atoms in its primitive cell. On its own mesh of k-points, that structure's gap is zero in r²SCAN.", "No lower state came from starting with parallel or opposed spins."]}, "run_times": {"relaxation_and_ground_state": ["The learned potential PET-MAD, first guess at the structure, which DFT may not use (4 atoms): 15 s on 4 vCPUs (AMD EPYC).", "r²SCAN single point, 12 runs: from 4 s (4 atoms, 400 k-points, light settings) to 36 s (8 atoms, 250 k-points, spin-polarised, light settings) on 4 vCPUs, summing to 2.4 min.", "r²SCAN relaxation (4 atoms, 432 k-points, 5 steps): 21 s on 4 vCPUs (Intel Xeon).", "r²SCAN relaxation (4 atoms, 2,250 k-points, 5 steps): 10 s on 16 vCPUs (AMD EPYC).", "r²SCAN single point with band energies (4 atoms, 486 k-points, bands at 234 k-points): 22 s on 4 vCPUs (Intel Xeon).", "Together these used 16 vCPU-minutes."]}}